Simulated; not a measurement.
{"formula": "Ba6Ca3Mg", "space_group": "P2_1/m", "property": "relaxed structure and formation energy", "method": {"name": "r²SCAN", "program": "dft", "known_error": "On alloys and other crystals with few anions or none in our tests, it missed measured formation enthalpies by 0.05 eV per atom and volumes by 1.5% on average. Its competing phases and elements may have used any of our builds. Put on one zero, their energies agreed within 0.13 meV per atom in nine of ten, but about one magnetic run in fifty ended in another state."}, "notes": ["A learned potential took the relaxation's first steps, and DFT finished it. No distortion of lower symmetry was looked for, except any that an order of spins or orbitals brings, so the crystal may be unstable against one.", "The hull is built from a list of measured and predicted phases of these elements, in the same method. Most of those were relaxed by a learned potential and then loosely by DFT, which in a few left the potential's cell as it was.", "The states at the Fermi level are averaged over about 0.1 eV.", "A label such as Ba1 counts that element's sites, in the structure's order.", "The formation energy is relative to bcc Ba, fcc Ca and hcp Mg.", "Our list of phases has no other structure of this formula, so none was compared."], "caution": "Some of these results are doubtful; see the notes after them.", "values": {"formation_energy_eV_per_atom": -0.008, "energy_above_hull_meV_per_atom": 12, "cohesive_energy_eV_per_atom": 2.03, "band_gap_eV": 0.0, "states_at_fermi_level_per_eV_per_atom": 0.67, "unenhanced_sommerfeld_coefficient_mJ_per_K2_per_mol_of_atoms": 1.57, "density_g_per_cm3": 2.98, "volume_Å3_per_atom": 54.02, "magnetic_order": "ferrimagnetic", "kind_of_order_is_decided_in_this_method": true, "net_moment_μB_per_formula_unit": 0.28, "dimensions_of_bonding": 3, "is_polar": false, "nearest_neighbours_Å": {"Ba–Mg": 3.8, "Ba–Ca": 3.98, "Ca–Ca": 4.14}, "neighbours": {"Ba1": "7 Ca at 4.02 to 4.31 Å and 5 Ba (3 at 4.30 and 2 at 4.46 Å) [anticuboctahedron]", "Ba2": "3 Mg (1 at 3.84 and 2 at 3.98 Å), 4 Ca (1 at 3.98, 2 at 4.32 and 1 at 4.46 Å) and 5 Ba at 4.13 to 4.71 Å", "Ba3": "4 Ca (2 at 4.24, 1 at 4.30 and 1 at 4.32 Å) and 8 Ba at 4.27 to 4.63 Å [anticuboctahedron]", "Ba4": "1 Mg at 3.80 Å, 4 Ca (1 at 4.18, 2 at 4.24 and 1 at 4.49 Å) and 7 Ba at 4.27 to 4.50 Å [anticuboctahedron]", "Ba5": "3 Mg (1 at 3.88 and 2 at 4.00 Å), 3 Ca (1 at 4.06 and 2 at 4.35 Å) and 5 Ba at 4.13 to 4.60 Å", "Ba6": "1 Mg at 3.82 Å, 5 Ca at 4.05 to 4.36 Å and 6 Ba at 4.29 to 4.71 Å [anticuboctahedron]", "Ca1": "8 Ba at 3.98 to 4.35 Å and 3 Ca (1 at 4.14 and 2 at 4.26 Å)", "Ca2": "1 Ca at 4.14 Å and 10 Ba at 4.20 to 4.49 Å", "Ca3": "9 Ba at 4.05 to 4.46 Å and 2 Ca at 4.26 Å", "Mg": "8 Ba at 3.80 to 4.00 Å"}, "lowest_mixture_of_other_formulas": [{"formula": "Ba", "share_of_atoms": 0.6}, {"formula": "Ca", "share_of_atoms": 0.25}, {"formula": "CaMg2", "space_group": "P6_3/mmc", "share_of_atoms": 0.15, "formation_energy_eV_per_atom": -0.131, "structure_is_from": "the Materials Project"}], "energy_above_that_mixture_meV_per_atom": 12}, "structure": {"cell": {"a": 11.35, "b": 6.812, "c": 15.023, "beta": 111.53}, "sites": [["Ba", "2e", 0.0255, 0.25, 0.4216], ["Ba", "2e", 0.2676, 0.25, 0.0085], ["Ba", "2e", 0.3458, 0.25, 0.3335], ["Ba", "2e", 0.417, 0.25, 0.6425], ["Ba", "2e", 0.6422, 0.25, 0.191], ["Ba", "2e", 0.8269, 0.25, 0.8389], ["Ca", "2e", 0.1024, 0.25, 0.7245], ["Ca", "2e", 0.733, 0.25, 0.5303], ["Ca", "2e", 0.9616, 0.25, 0.1285], ["Mg", "2e", 0.5399, 0.25, 0.9143]], "relaxed_in": "r²SCAN", "before_relaxation": {"source": "a calculated one from the Alexandria database", "space_group": "P2_1/m", "cell": {"a": 11.153, "b": 6.769, "c": 14.852, "beta": 111.3}, "sites": [["Ba", "2e", 0.0234, 0.25, 0.4228], ["Ba", "2e", 0.2661, 0.25, 0.0112], ["Ba", "2e", 0.3439, 0.25, 0.3308], ["Ba", "2e", 0.4163, 0.25, 0.6418], ["Ba", "2e", 0.6406, 0.25, 0.1929], ["Ba", "2e", 0.8232, 0.25, 0.8352], ["Ca", "2e", 0.1031, 0.25, 0.7238], ["Ca", "2e", 0.7319, 0.25, 0.5292], ["Ca", "2e", 0.9601, 0.25, 0.1272], ["Mg", "2e", 0.5416, 0.25, 0.9141]]}}, "notes_on_the_results": {"notes": ["The relaxed crystal is itself among the listed phases, one from Alexandria.", "DFT often gives a metal weak moments that the real one lacks, so this one's may not be real."]}, "run_times": {"relaxation_and_ground_state": ["The learned potential PET-MAD, first guess at the structure, which DFT may not use (20 atoms): 16 s on 4 vCPUs (AMD EPYC).", "r²SCAN single point, 4 runs (20 atoms): from 13 s (36 k-points, light settings) to 56 s (12 k-points, spin-polarised) on 16 vCPUs (AMD EPYC), summing to 2.8 min.", "r²SCAN relaxation, 4 runs (20 atoms): from 36 s (96 k-points, 2 steps) to 3.5 min (96 k-points, spin-polarised, 2 steps) on 16 vCPUs (AMD EPYC), summing to 8.2 min.", "r²SCAN single point with band energies (20 atoms, 96 k-points, bands at 96 k-points, spin-polarised): 3.9 min on 16 vCPUs (AMD EPYC).", "Together these used 4.0 vCPU-hours."]}}